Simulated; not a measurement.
{"step": "CHCHNH* → CHCHN* + H*", "face": "NiSi(010)", "about": "Part of a network of reactions for the thermal atomic layer deposition of NiSi on itself. The slab was cut from the crystal at rev-vdW-DF2's lattice (a = 5.156, b = 3.364, c = 5.600 Å), and is 6.7 Å thick, with its lowest 40% of atoms held and Ni and Si outermost. In rev-vdW-DF2 its surface energy is 16% above that of the lowest face that was tried, (111), at chemical potentials midway between those of the film's equilibria with its two neighbouring solids. In rev-vdW-DF2's tests of this slab with Cl, CO and an adatom, a finer k-mesh than the energies' moved an energy of adsorption by up to 0.01 eV (0.9%), a wider cell (where the site was the same) by 0.05 eV (3.9%), and more held layers by 0.03 eV (2.3%), where the percentages are of those energies' mean size. Large adsorbates in the wide cell also shift the top atoms sideways, by up to 0.5 Å, which those tests don't cover. ", "method": "Plane-wave PAW DFT in our DFT code. rev-vdW-DF2 made the structures and vibrations, from starts that learned potentials proposed, and r²SCAN+rVV10, optB88-vdW and RPBE are single points on those structures. optB88-vdW is close kin to rev-vdW-DF2, so their agreement shows little, and RPBE has no dispersion, so it binds large fragments too weakly. A star marks what is adsorbed. Each fragment is alone in its cell on a clean face, where a film that grows is crowded and rough. Energies are electronic, with no zero-point energy unless they say so. The slab is Ni40Si40, with its lowest 32 atoms held, in a cell of 1.16 nm² by 22.5 Å, with a dipole correction. Its k-mesh is 2×2 shifted for structures and 3×3 shifted for energies, which are extrapolated from a Gaussian smearing of 0.2 eV. Each energy had a search for lower electronic states. rev-vdW-DF2's also tested for a magnet, and the other methods have spin only where it found one. Wavenumbers are with the slab held still, so by the reduced mass the stretch of a bond to one of its atoms is too low, by up to about half where that atom is much the lighter. Reactants and products are each at their lowest found, and apart, from runs that aren't among those timed here. Atoms count as bonded within 1.22 times the sum of their covalent radii plus 0.1 Å, and hollows of different stacking aren't told apart.", "search": "The learned potential PET-MAD began 18 scans and 40 guesses with the bonds half made, and refined the lowest, which it also tried at 24 other places. Another learned potential climbed from 32 copies of the lowest tops. DFT tried 1 of the lowest paths, and a lower one may exist. Moves between sites and conformers are taken to be faster than the step. One calculator jumped between all these structures, which is the likely cause of any warning on its trajectory's energy.", "known_errors": ["Against 15 barriers of small molecules on Ru, Rh, Ir and NiAl, derived from measurements (three are those of functionals that match molecular beams, one of them RPBE), the mean absolute error was 0.41 eV (46% of the mean size) in rev-vdW-DF2, 0.50 (55%) in r²SCAN+rVV10, 0.35 (39%) in optB88-vdW and 0.16 (18%) in RPBE. On average rev-vdW-DF2 put the 7 from the gas 0.56 eV (77%) too low, the 5 splittings on the surface 0.29 eV (31%) too low and the 3 recombinations 0.28 eV (22%) too high. In rev-vdW-DF2, 29 differences between them of over 0.2 eV (0.87 on average) were 58% off, and 86% had the right sign. So rev-vdW-DF2 missed our pass mark (0.2 eV and 25%, with differences under 50% off and 85% right in sign). RPBE met it. Trends between faces are barely tested. No measured case had a halogen, a precursor or a large ligand, or was on Mo or a silicide.", "A random 162 steps were searched again on PET-MAD alone, about three times as hard and from another seed. In rev-vdW-DF2 its top was over 0.1 eV lower (about 14% of a typical barrier) in 24, and that much higher in 11. Only 10 of the lower ones were converged saddles that lead to the products, and those were at most 0.5 eV lower.", "As a test of the program alone, VASP made r²SCAN+rVV10 single points on the same structures for 1099 steps of smaller fragments without spin. Its barriers differed from our DFT code's by a mean 0.004 eV (0.6% of their mean size), and by at most 0.03."], "outcome": "The top is a saddle that was converged on DFT's forces, with a negative curvature along its mode. DFT relaxations from its two sides gave the structures before and after it. Those could stop at 0.05 eV/Å, so either may be a shelf and no true minimum.", "top_above_the_reactants_eV": {"rev-vdW-DF2": 1.17, "r²SCAN+rVV10": 1.23, "optB88-vdW": 1.17, "RPBE": 1.23, "range": "0.06 eV, 5% of their mean size (0.06 eV without RPBE)"}, "reaction_energy_eV": {"rev-vdW-DF2": 0.2, "r²SCAN+rVV10": 0.18, "optB88-vdW": 0.19, "RPBE": 0.35, "range": "0.17 eV, 74% of their mean size (0.02 eV without RPBE)", "signs": "agree"}, "rates": {"about": "By transition-state theory, at kT/h over the highest in free energy of the top and the two sides, with no tunnelling, diffusion or count of equivalent paths. Where two fragments meet, a constant is per site, and is to be multiplied by both coverages. The adsorbate's atoms vibrate harmonically on a rigid slab, with imaginary modes and those under 50 cm⁻¹ raised to that, which understates the entropy of what is loosely bound.", "°C": [200, 300, 400], "forward": {"rev-vdW-DF2_zero_point_change_to_the_top_eV": -0.2, "rev-vdW-DF2_prefactor_over_the_top_at_300_°C_per_s": "4.2e+12", "log10_rate_constant_per_s": {"rev-vdW-DF2": [2.3, 4.1, 5.4], "r²SCAN+rVV10": [1.6, 3.6, 5.0], "optB88-vdW": [2.2, 4.1, 5.4], "RPBE": [1.6, 3.6, 5.0], "range": [0.7, 0.5, 0.4], "range_without_RPBE": [0.7, 0.5, 0.4]}}, "backward": {"rev-vdW-DF2_zero_point_change_to_the_top_eV": -0.07, "rev-vdW-DF2_prefactor_over_the_top_at_300_°C_per_s": "1.2e+13", "log10_rate_constant_per_s": {"rev-vdW-DF2": [3.5, 5.2, 6.4], "r²SCAN+rVV10": [2.5, 4.4, 5.7], "optB88-vdW": [3.3, 5.1, 6.3], "RPBE": [4.4, 6.0, 7.1], "range": [1.9, 1.6, 1.4], "range_without_RPBE": [1.0, 0.8, 0.7]}}}, "in_rev-vdW-DF2": {"apart": {"CHCHNH*": "C to 1 Ni and 1 Si; N to 1 Si", "CHCHN*": "C to 1 Ni and 1 Si; N to 2 Si", "H*": "H to 1 Si"}, "along_the_path": {"before": {"eV_against_the_top_on_the_structures_mesh": -1.17, "parting_N5–H6_Å": 1.02, "bonded": "C to 1 Ni and 1 Si; N to 1 Si"}, "top": {"eV_against_the_top_on_the_structures_mesh": 0.0, "parting_N5–H6_Å": 1.5, "bonded": "C to 1 Ni and 1 Si; N to 1 Si; H to 1 Si"}, "after": {"eV_against_the_top_on_the_structures_mesh": -0.56, "parting_N5–H6_Å": 2.72, "bonded": "C to 1 Ni and 1 Si; N to 1 Si; H to 1 Si"}}, "at_the_top": {"bonds_to_the_slab_Å": {"C1–Si(s)": [1.85], "C1–Ni(s)": [2.19], "N5–Si(s)": [1.75], "H6–Si(s)": [1.69]}, "own_bonds_Å": {"C1–H2": 1.1, "C1–C3": 1.42, "C3–H4": 1.1, "C3–N5": 1.32}, "bader_charge_e": -1.81, "bader_charges_e": {"C1": -0.85, "H2": 0.04, "C3": 0.56, "H4": 0.04, "N5": -1.48, "H6": -0.13}, "work_function_eV": {"clean": 5.01, "with_it": 4.82}, "d_band_centre_of_the_bonded_atoms_when_clean_eV": -1.77, "largest_move_of_a_slab_atom_Å": 0.17, "wavenumbers_cm-1": "1285i 161 212 301 398 486 543 675 757 875 918 1075 1119 1259 1322 1437 2955 3028", "structure_Å": "C1 0.00 0.00 1.62; H2 0.64 -0.52 2.34; C3 -0.53 1.23 2.08; H4 -0.07 1.64 3.00; N5 -1.49 1.97 1.55; H6 -1.02 3.37 1.34; Si(s) -0.27 -0.85 0.00; Ni(s) 1.27 0.85 0.05; Si(s) -2.34 1.76 0.03; Si(s) -0.28 4.27 0.13"}}, "run_times": ["a search for a fragment's poses with the learned potential PET-MAD (86 atoms): 1,181 s on 16 vCPUs (Intel Xeon).", "a search for a step's saddles with the learned potential PET-MAD (86 atoms): 1,150 s on 16 vCPUs (Intel Xeon).", "rev-vdW-DF2 search for a saddle and its ends in our DFT code, with the learned potential PET-MAD choosing the steps (86 atoms): 343 s on 16 vCPUs (AMD EPYC).", "rev-vdW-DF2 relaxation of a slab in our DFT code (80 atoms): 40 s on 16 vCPUs (Intel Xeon).", "rev-vdW-DF2 single point on a slab in our DFT code, with a search for lower electronic states, 3 runs (80 to 86 atoms): 25 to 509 s each on 16 vCPUs (AMD EPYC, Intel Xeon).", "r²SCAN+rVV10 single point on a slab in our DFT code, with a search for lower electronic states, 2 runs (80 to 86 atoms): 161 to 243 s each on 16 vCPUs (AMD EPYC, Intel Xeon).", "optB88-vdW single point on a slab in our DFT code, with a search for lower electronic states, 2 runs (80 to 86 atoms): 48 to 69 s each on 16 vCPUs (AMD EPYC, Intel Xeon).", "RPBE single point on a slab in our DFT code, with a search for lower electronic states, 2 runs (80 to 86 atoms): 28 to 39 s each on 16 vCPUs (AMD EPYC).", "searches for saddles and their ends with a learned potential, and not DFT (86 atoms): 18 s on one shared H100.", "rev-vdW-DF2 force constants of an adsorbate by finite differences in our DFT code (86 atoms): 699 s on 16 vCPUs (AMD EPYC)."]}